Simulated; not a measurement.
{"material": "amorphous Hf₄₂La₃₁Zr₁₆Ti₁₁ oxide", "family": "amorphous high-κ oxides", "design": {"base": "Hf", "second": "La", "second_percent": 31, "third": "Ti", "third_percent": 11, "fourth": "Zr", "fourth_percent": 16, "nitrogen": 0}, "nominal_atomic_percent": {"Hf": 14.76, "La": 10.9, "O": 64.85, "Ti": 3.87, "Zr": 5.62}, "method": "One cell of this glass, which learned potentials quenched from the melt and DFT then relaxed. One cell's values scatter about the glass's. Springs kept the hot anions from pairing. So fast a quench leaves more disorder than a real glass has, and the composition may really crystallise or unmix. VASP then calculated the cells in r²SCAN+rVV10 at one k-point, without spin. A cell counts as relaxed if no force is over 0.15 eV/Å. A learned potential proposes how the ions follow a strain or a field, and directions in which it slides are pinned. That can leave one cell's modulus a fifth too high. The moduli are Voigt's averages, an upper bound. Neighbours are counted within 1.32 times the cation's usual distance to its three nearest anions, and their means are over the cations. The mean bond length averages each kind of bond's median. The formation energy is from the elements' crystals and molecules, whose runs had their own cutoff and k-meshes, with no correction. The electrons' responses are plain r²SCAN's. The spectrum is of independent electrons on a finer mesh, with the empty bands raised by HSE06's shift. Tauc's line is fitted where α is 30,000 to 200,000 per cm, and no gap is given where it ends well below the cells' lowest transitions. The index is at 633 nm, from ε∞ in a finite field, with that spectrum's dispersion.", "check_against_measurements": {"summary": "Against measurements on dense films and bulk glasses of oxides and oxynitrides, this method's mean error, and its root-mean-square error in a change, were: density 1% low and 5% (45 cases); Young's modulus 18% low and 21% (29 cases); index 1% high and 3% (34 cases); dielectric constant κ 3% low and 37% (76 cases); Tauc gap 13% low and 23% (31 cases, and 1 with no value). Over amorphous materials of all sorts, they were 1% high and 2% for 50 bond lengths, and 1% high and 13% for 53 coordination numbers. No formation energy or thermal conductivity was compared.", "properties": {"density": {"bar": "met", "least_change_taken_as_resolved": "12%"}, "Young's modulus": {"bar": "missed, with an error in a change of 21% (23% among films), against a bar of 11% and 64% for predicting no change", "least_change_taken_as_resolved": "26%"}, "refractive index": {"bar": "missed, with an error in a change of 4.1% among films, against a bar of 3.5% and 19% for predicting no change", "least_change_taken_as_resolved": "7%"}, "dielectric constant κ": {"bar": "missed, with an error in a change of 37% (45% among films), against a bar of 15% and 90% for predicting no change", "least_change_taken_as_resolved": "57%"}, "Tauc gap": {"bar": "missed, with an error in a change of 23%, against a bar of 9% and 39% for predicting no change", "least_change_taken_as_resolved": "26%"}, "mean bond length": {"bar": "missed, with an error in a change of 2.7% among films, against a bar of 2% and 22% for predicting no change", "least_change_taken_as_resolved": "4%"}, "mean coordination number": {"bar": "missed, with an error in a change of 13% (15% among films), against a bar of 10% and 69% for predicting no change", "least_change_taken_as_resolved": "17%"}}}, "known_limit": "In the comparison with measurements, five of nine films with much La or Zr had a calculated κ of 1.6 to 1.8 times the measured one, though two of LaLuO₃ had a third too little. So a rise in κ that comes from adding either may not be real.", "atoms_in_the_cell": {"Hf": 15, "La": 10, "O": 65, "Ti": 4, "Zr": 6}, "density_g_per_cm3": 7.351, "youngs_modulus_gpa": 137.174, "mean_coordination": 6.686, "mean_bond_length_angstrom": 2.245, "formation_energy_ev_per_atom": -3.725, "bulk_modulus_gpa": 134.604, "shear_modulus_gpa": 51.563, "failures": [], "structure_from_the_learned_potential": {"cubic_cell_side_angstrom": 11.03, "positions_angstrom": {"Hf": [[2.645, 2.575, 6.454], [1.14, 6.08, 5.198], [6.018, 3.08, 7.438], [1.884, 6.089, 0.577], [2.303, 10.692, 8.626], [7.314, 0.278, 1.165], [5.112, 6.39, 1.604], [8.887, 3.318, 10.485], [2.766, 3.03, 9.763], [0.018, 3.642, 2.022], [10.658, 8.403, 9.651], [8.21, 5.643, 8.356], [5.002, 1.174, 3.97], [8.083, 10.985, 8.522], [3.332, 3.076, 1.962]], "La": [[3.338, 9.643, 1.371], [8.594, 5.666, 4.851], [3.194, 7.478, 8.674], [3.543, 8.657, 4.962], [10.837, 8.94, 2.615], [7.071, 8.762, 3.368], [8.719, 1.004, 4.55], [4.882, 5.373, 4.999], [10.306, 9.381, 6.31], [6.089, 8.648, 10.271]], "O": [[10.986, 10.211, 10.622], [2.981, 6.495, 4.547], [6.736, 6.94, 8.741], [1.105, 6.949, 9.918], [0.044, 5.498, 1.133], [5.33, 10.344, 4.877], [8.84, 4.163, 1.598], [0.885, 1.825, 5.621], [6.457, 9.587, 7.64], [1.681, 2.804, 3.044], [7.092, 4.651, 6.796], [4.686, 3.549, 9.024], [10.944, 4.911, 3.784], [10.684, 5.126, 6.346], [4.793, 7.207, 6.916], [7.216, 2.28, 0.427], [1.714, 7.864, 1.469], [5.94, 1.701, 5.806], [6.78, 1.36, 2.914], [0.656, 0.414, 7.755], [7.834, 3.534, 4.198], [3.52, 9.806, 7.142], [10.035, 6.63, 8.618], [1.423, 3.144, 8.083], [2.313, 9.896, 3.561], [4.9, 3.225, 3.332], [6.475, 7.296, 5.095], [1.007, 0.241, 1.79], [1.2, 8.983, 8.386], [10.339, 2.29, 0.56], [1.875, 4.113, 5.41], [8.685, 10.438, 2.209], [1.757, 6.441, 7.136], [4.147, 7.171, 11.011], [1.774, 3.477, 0.584], [3.409, 5.196, 1.825], [6.924, 7.278, 0.965], [3.552, 1.295, 7.935], [2.379, 5.007, 9.649], [9.238, 9.311, 8.503], [8.42, 9.653, 4.98], [9.8, 7.925, 0.407], [10.894, 10.726, 4.319], [4.342, 3.698, 6.473], [8.955, 7.191, 2.994], [6.396, 5.488, 3.043], [1.871, 1.136, 10.147], [6.368, 1.129, 8.227], [7.504, 10.471, 10.389], [4.226, 2.449, 0.193], [0.288, 7.83, 4.757], [8.326, 7.02, 6.777], [8.529, 5.358, 10.384], [9.131, 0.504, 6.883], [4.673, 7.953, 2.785], [7.217, 3.598, 9.178], [3.62, 1.025, 2.499], [5.807, 10.085, 1.405], [3.603, 9.693, 9.946], [9.209, 1.486, 9.325], [3.291, 1.133, 5.154], [9.628, 2.879, 6.086], [5.883, 4.582, 0.647], [10.334, 2.398, 3.528], [10.033, 3.892, 8.839]], "Ti": [[6.586, 7.766, 6.915], [0.014, 3.406, 5.033], [5.795, 3.277, 10.519], [0.407, 0.762, 0.195]], "Zr": [[8.845, 6.37, 1.12], [1.506, 0.749, 3.815], [0.568, 5.341, 8.375], [6.971, 3.559, 2.519], [10.459, 1.971, 7.711], [5.123, 0.044, 6.909]]}}, "structure_relaxed_by_dft": {"cubic_cell_side_angstrom": 10.971, "positions_angstrom": {"Hf": [[2.641, 2.552, 6.429], [1.166, 6.032, 5.183], [6.01, 3.085, 7.374], [1.944, 6.184, 0.539], [2.242, 10.576, 8.572], [7.304, 0.273, 1.195], [5.074, 6.326, 1.547], [8.839, 3.321, 10.419], [2.77, 2.918, 9.699], [0.024, 3.586, 1.979], [10.639, 8.365, 9.614], [8.129, 5.685, 8.32], [4.935, 1.163, 3.951], [8.006, 10.951, 8.488], [3.277, 3.014, 1.95]], "La": [[3.303, 9.694, 1.311], [8.606, 5.556, 4.833], [3.352, 7.447, 8.462], [3.418, 8.647, 4.904], [10.794, 8.905, 2.625], [6.953, 8.636, 3.299], [8.58, 1.107, 4.58], [4.92, 5.433, 5.021], [10.287, 9.316, 6.382], [6.075, 8.632, 10.16]], "O": [[0.098, 10.191, 10.511], [2.968, 6.441, 4.47], [6.736, 7.021, 8.613], [1.23, 6.994, 9.796], [0.151, 5.421, 1.081], [5.245, 10.271, 4.819], [8.823, 4.169, 1.603], [0.823, 1.799, 5.68], [6.366, 9.652, 7.782], [1.668, 2.825, 3.118], [7.07, 4.666, 6.735], [4.652, 3.557, 8.945], [10.893, 4.881, 3.759], [10.674, 5.097, 6.36], [4.892, 7.415, 6.616], [7.182, 2.27, 0.44], [1.713, 7.943, 1.445], [5.943, 1.653, 5.778], [6.707, 1.358, 2.895], [0.587, 0.427, 7.805], [7.781, 3.449, 4.132], [3.442, 9.774, 7.067], [10.011, 6.594, 8.657], [1.437, 3.113, 8.059], [2.145, 9.885, 3.526], [4.844, 3.191, 3.304], [6.682, 7.046, 4.952], [0.895, 0.289, 1.815], [1.133, 8.898, 8.17], [10.174, 2.205, 0.591], [1.857, 4.068, 5.389], [8.544, 10.33, 2.403], [1.879, 6.323, 7.104], [4.094, 7.103, 10.916], [1.656, 3.077, 0.598], [3.352, 5.113, 1.716], [6.894, 7.254, 0.975], [3.507, 1.281, 7.91], [2.294, 4.876, 9.756], [9.188, 9.273, 8.501], [7.842, 9.28, 5.543], [9.809, 7.886, 0.434], [10.666, 10.646, 4.393], [4.338, 3.664, 6.407], [8.935, 7.187, 3.002], [6.323, 5.421, 2.976], [2.013, 1.008, 10.129], [6.309, 1.209, 8.251], [7.564, 10.406, 10.387], [4.236, 2.439, 0.19], [0.35, 7.82, 4.803], [8.487, 6.999, 6.725], [8.481, 5.365, 10.334], [9.044, 0.516, 6.831], [4.659, 7.887, 2.764], [7.193, 3.639, 9.103], [3.574, 0.989, 2.455], [5.764, 10.063, 1.374], [3.588, 9.576, 9.832], [9.111, 1.53, 9.249], [3.211, 1.135, 5.094], [9.533, 2.922, 6.024], [5.884, 4.571, 0.585], [10.312, 2.312, 3.521], [10.052, 3.864, 8.844]], "Ti": [[6.909, 7.977, 6.567], [0.037, 3.392, 5.0], [5.771, 3.248, 10.412], [0.47, 0.833, 0.187]], "Zr": [[8.812, 6.336, 1.131], [1.36, 0.778, 3.83], [0.612, 5.32, 8.392], [6.884, 3.518, 2.453], [10.384, 2.01, 7.66], [5.092, 0.033, 6.915]]}}, "run_times": ["melt and quench on the learned potential PET-MAD-S 1.6 (with VASP's single points, to correct its pressure), 6 runs (97 to 102 atoms): 6,234 to 20,301 s each on 4 vCPUs (AMD EPYC).", "r²SCAN+rVV10 relaxation in VASP, 6 runs (97 to 102 atoms): 545 to 3,494 s each on 16 vCPUs (AMD EPYC).", "r²SCAN response to a field in VASP, 4 runs (97 to 102 atoms): 1,586 to 4,214 s each on 16 vCPUs (AMD EPYC, Intel Xeon).", "r²SCAN+rVV10 force constants in VASP, 4 runs (97 to 102 atoms): 858 to 2,278 s each on 16 vCPUs (AMD EPYC).", "r²SCAN+rVV10 elastic constants in VASP, 6 runs (97 to 102 atoms): 855 to 3,975 s each on 16 vCPUs (AMD EPYC, Intel Xeon).", "HSE06 levels in VASP, 4 runs (97 to 102 atoms): 470 to 633 s each on 16 vCPUs (AMD EPYC, Intel Xeon).", "r²SCAN optical spectrum in VASP, 4 runs (97 to 102 atoms): 858 to 1,426 s each on 16 vCPUs (AMD EPYC, Intel Xeon)."]}